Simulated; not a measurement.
{"formula": "LiSrTa2O6(OH)", "space_group": "Ama2", "property": "Raman spectrum", "method": {"name": "harmonic modes at Γ, from force constants, Born charges and Raman tensors by perturbation theory in r²SCAN, with Placzek's formula for a powder's areas at 532 nm and 300 K, off resonance", "program": "The DFT code, with our own scripts for the modes, their symmetries and their areas", "known_error": "In our tests on 40 insulators, half of 110 measured Raman lines were met within 1.4%, and nine in ten within 7%; none of those crystals had an imaginary mode at Γ."}, "notes": ["Strongest means of largest area. Widths aren't calculated, and a narrow line may stand taller.", "A mode whose frequency is imaginary or zero has no Raman strength.", "Only a few kinds of bond are examined in naming a mode's motion, so it may also stretch others.", "A negative frequency is an imaginary one.", "Stability away from Γ wasn't calculated.", "The values leave out spin–orbit coupling.", "The remaining notes are on the crystal's structure and ground state.", "The gap in r²SCAN is typically 20 to 30% too narrow, by our tests."], "caution": "Some of these results are doubtful; see the notes after them.", "structure": {"cell": {"a": 5.562, "b": 5.531, "c": 18.736}, "sites": [["Li", "4a", 0, 0, 0], ["Sr", "4b", 0.25, 0.2483, 0.2437], ["Ta", "4b", 0.25, 0.2489, 0.6316], ["Ta", "4b", 0.25, 0.2478, 0.8587], ["O", "4a", 0, 0, 0.1239], ["O", "4a", 0, 0, 0.346], ["O", "4a", 0, 0, 0.6433], ["O", "4a", 0, 0, 0.8323], ["O", "4b", 0.25, 0.2054, 0.9539], ["O", "4b", 0.25, 0.2311, 0.5242], ["O", "4b", 0.25, 0.2863, 0.7351], ["H", "4b", 0.25, 0.0777, 0.4992]], "relaxed_in": "r²SCAN", "starting_structure": "a calculated one from the Materials Cloud three-dimensional crystals database, as copied in the data set Massive Atomic Diversity"}, "values": {"lines_allowed_by_symmetry": 69, "strongest_line_cm-1": null, "strongest_line_percent_of_area": null, "strongest_line_efficiency_1e-9_per_cm_per_sr": null, "total_efficiency_1e-9_per_cm_per_sr": null, "lines": [{"frequency_cm-1": -50, "symmetry": "B1", "area_percent_of_strongest": null, "kinetic_energy_and_motion": "O 97%"}, {"frequency_cm-1": 65, "symmetry": "B1", "area_percent_of_strongest": null, "kinetic_energy_and_motion": "Ta 92%"}, {"frequency_cm-1": 65, "symmetry": "B2", "area_percent_of_strongest": null, "kinetic_energy_and_motion": "Ta 92%"}, {"frequency_cm-1": 104, "symmetry": "A2", "area_percent_of_strongest": null, "kinetic_energy_and_motion": "O 93%"}, {"frequency_cm-1": 106, "symmetry": "A1", "area_percent_of_strongest": null, "kinetic_energy_and_motion": "Ta 62%, O 33%"}, {"frequency_cm-1": 113, "symmetry": "B1", "area_percent_of_strongest": null, "kinetic_energy_and_motion": "Sr 52%, O 43%"}, {"frequency_cm-1": 118, "symmetry": "A1", "area_percent_of_strongest": null, "kinetic_energy_and_motion": "O 84%"}, {"frequency_cm-1": 121, "symmetry": "B2", "area_percent_of_strongest": null, "kinetic_energy_and_motion": "Ta 87%"}, {"frequency_cm-1": 122, "symmetry": "B2", "area_percent_of_strongest": null, "kinetic_energy_and_motion": "Sr 83%"}, {"frequency_cm-1": 125, "symmetry": "A2", "area_percent_of_strongest": null, "kinetic_energy_and_motion": "Sr 77%"}, {"frequency_cm-1": 130, "symmetry": "B1", "area_percent_of_strongest": null, "kinetic_energy_and_motion": "O 69%, Ta 22%"}, {"frequency_cm-1": 137, "symmetry": "B2", "area_percent_of_strongest": null, "kinetic_energy_and_motion": "Sr 43%, Ta 36%, O 19%"}, {"frequency_cm-1": 141, "symmetry": "B2", "area_percent_of_strongest": null, "kinetic_energy_and_motion": "Sr 49%, O 41%"}, {"frequency_cm-1": 141, "symmetry": "A1", "area_percent_of_strongest": null, "kinetic_energy_and_motion": "Sr 79%, Ta 19%"}, {"frequency_cm-1": 144, "symmetry": "B1", "area_percent_of_strongest": null, "kinetic_energy_and_motion": "O 67%, Sr 23%"}, {"frequency_cm-1": 160, "symmetry": "B2", "area_percent_of_strongest": null, "kinetic_energy_and_motion": "Ta 74%, O 21%"}, {"frequency_cm-1": 160, "symmetry": "A2", "area_percent_of_strongest": null, "kinetic_energy_and_motion": "O 67%, Ta 19%"}, {"frequency_cm-1": 164, "symmetry": "A1", "area_percent_of_strongest": null, "kinetic_energy_and_motion": "Sr 79%, Ta 16%"}, {"frequency_cm-1": 184, "symmetry": "B1", "area_percent_of_strongest": null, "kinetic_energy_and_motion": "O 87%"}, {"frequency_cm-1": 207, "symmetry": "A1", "area_percent_of_strongest": null, "kinetic_energy_and_motion": "O 59%, Ta 31%"}, {"frequency_cm-1": 211, "symmetry": "B2", "area_percent_of_strongest": null, "kinetic_energy_and_motion": "O 84%"}, {"frequency_cm-1": 224, "symmetry": "A2", "area_percent_of_strongest": null, "kinetic_energy_and_motion": "O 90%"}, {"frequency_cm-1": 225, "symmetry": "A1", "area_percent_of_strongest": null, "kinetic_energy_and_motion": "O 50%, Ta 40%"}, {"frequency_cm-1": 230, "symmetry": "A2", "area_percent_of_strongest": null, "kinetic_energy_and_motion": "Ta 50%, O 43%"}, {"frequency_cm-1": 230, "symmetry": "B2", "area_percent_of_strongest": null, "kinetic_energy_and_motion": "O 89%"}, {"frequency_cm-1": 238, "symmetry": "B1", "area_percent_of_strongest": null, "kinetic_energy_and_motion": "O 93%"}, {"frequency_cm-1": 260, "symmetry": "B1", "area_percent_of_strongest": null, "kinetic_energy_and_motion": "O 52%, Li 39%"}, {"frequency_cm-1": 266, "symmetry": "A2", "area_percent_of_strongest": null, "kinetic_energy_and_motion": "Ta 43%, Li 29%, O 26%"}, {"frequency_cm-1": 268, "symmetry": "A1", "area_percent_of_strongest": null, "kinetic_energy_and_motion": "O 48%, Li 34%, Ta 16%"}, {"frequency_cm-1": 268, "symmetry": "B2", "area_percent_of_strongest": null, "kinetic_energy_and_motion": "O 92%"}, {"frequency_cm-1": 277, "symmetry": "B1", "area_percent_of_strongest": null, "kinetic_energy_and_motion": "Li 71%, O 29%"}, {"frequency_cm-1": 285, "symmetry": "A1", "area_percent_of_strongest": null, "kinetic_energy_and_motion": "Ta 60%, O 33%"}, {"frequency_cm-1": 296, "symmetry": "B1", "area_percent_of_strongest": null, "kinetic_energy_and_motion": "O 97%"}, {"frequency_cm-1": 297, "symmetry": "A2", "area_percent_of_strongest": null, "kinetic_energy_and_motion": "Ta 46%, Li 26%, O 25%"}, {"frequency_cm-1": 310, "symmetry": "A1", "area_percent_of_strongest": null, "kinetic_energy_and_motion": "O 60%, Ta 32%"}, {"frequency_cm-1": 310, "symmetry": "A2", "area_percent_of_strongest": null, "kinetic_energy_and_motion": "O 96%"}, {"frequency_cm-1": 313, "symmetry": "B2", "area_percent_of_strongest": null, "kinetic_energy_and_motion": "O 88%"}, {"frequency_cm-1": 349, "symmetry": "B2", "area_percent_of_strongest": null, "kinetic_energy_and_motion": "Li 60%, O 39%"}, {"frequency_cm-1": 356, "symmetry": "A2", "area_percent_of_strongest": null, "kinetic_energy_and_motion": "O 47%, Li 30%, Ta 21%"}, {"frequency_cm-1": 366, "symmetry": "A2", "area_percent_of_strongest": null, "kinetic_energy_and_motion": "O 97%"}, {"frequency_cm-1": 372, "symmetry": "A1", "area_percent_of_strongest": null, "kinetic_energy_and_motion": "O 92%"}, {"frequency_cm-1": 383, "symmetry": "B1", "area_percent_of_strongest": null, "kinetic_energy_and_motion": "Li 65%, O 33%"}, {"frequency_cm-1": 401, "symmetry": "A1", "area_percent_of_strongest": null, "kinetic_energy_and_motion": "Li 43%, O 37%, Ta 19%"}, {"frequency_cm-1": 431, "symmetry": "A1", "area_percent_of_strongest": null, "kinetic_energy_and_motion": "O 94%"}, {"frequency_cm-1": 431, "symmetry": "A2", "area_percent_of_strongest": null, "kinetic_energy_and_motion": "O 97%"}, {"frequency_cm-1": 432, "symmetry": "B2", "area_percent_of_strongest": null, "kinetic_energy_and_motion": "O 95%"}, {"frequency_cm-1": 447, "symmetry": "A1", "area_percent_of_strongest": null, "kinetic_energy_and_motion": "O 93%"}, {"frequency_cm-1": 453, "symmetry": "B1", "area_percent_of_strongest": null, "kinetic_energy_and_motion": "H 79%; turns OH groups"}, {"frequency_cm-1": 465, "symmetry": "B2", "area_percent_of_strongest": null, "kinetic_energy_and_motion": "O 87%"}, {"frequency_cm-1": 472, "symmetry": "B2", "area_percent_of_strongest": null, "kinetic_energy_and_motion": "Li 72%, O 28%"}, {"frequency_cm-1": 537, "symmetry": "B2", "area_percent_of_strongest": null, "kinetic_energy_and_motion": "O 78%; stretches Ta–O"}, {"frequency_cm-1": 555, "symmetry": "A1", "area_percent_of_strongest": null, "kinetic_energy_and_motion": "O 88%; shifts OH groups"}, {"frequency_cm-1": 556, "symmetry": "B1", "area_percent_of_strongest": null, "kinetic_energy_and_motion": "O 100%; stretches Ta–O"}, {"frequency_cm-1": 567, "symmetry": "B2", "area_percent_of_strongest": null, "kinetic_energy_and_motion": "O 99%; stretches Ta–O"}, {"frequency_cm-1": 579, "symmetry": "B2", "area_percent_of_strongest": null, "kinetic_energy_and_motion": "O 95%; stretches Ta–O"}, {"frequency_cm-1": 590, "symmetry": "B1", "area_percent_of_strongest": null, "kinetic_energy_and_motion": "O 99%; stretches Ta–O"}, {"frequency_cm-1": 596, "symmetry": "B1", "area_percent_of_strongest": null, "kinetic_energy_and_motion": "O 99%; stretches Ta–O"}, {"frequency_cm-1": 601, "symmetry": "B2", "area_percent_of_strongest": null, "kinetic_energy_and_motion": "O 98%; stretches Ta–O"}, {"frequency_cm-1": 658, "symmetry": "A2", "area_percent_of_strongest": null, "kinetic_energy_and_motion": "H 91%; turns OH groups"}, {"frequency_cm-1": 670, "symmetry": "B1", "area_percent_of_strongest": null, "kinetic_energy_and_motion": "O 95%; stretches Ta–O"}, {"frequency_cm-1": 695, "symmetry": "A1", "area_percent_of_strongest": null, "kinetic_energy_and_motion": "O 97%; stretches Ta–O"}, {"frequency_cm-1": 750, "symmetry": "B2", "area_percent_of_strongest": null, "kinetic_energy_and_motion": "H 61%, O 35%; turns OH groups"}, {"frequency_cm-1": 792, "symmetry": "A1", "area_percent_of_strongest": null, "kinetic_energy_and_motion": "H 86%; turns OH groups"}, {"frequency_cm-1": 807, "symmetry": "B2", "area_percent_of_strongest": null, "kinetic_energy_and_motion": "O 61%, H 32%; stretches Ta–O"}, {"frequency_cm-1": 886, "symmetry": "A1", "area_percent_of_strongest": null, "kinetic_energy_and_motion": "O 87%; stretches Ta–O"}, {"frequency_cm-1": 911, "symmetry": "B2", "area_percent_of_strongest": null, "kinetic_energy_and_motion": "O 99%; stretches Ta–O"}, {"frequency_cm-1": 954, "symmetry": "B2", "area_percent_of_strongest": null, "kinetic_energy_and_motion": "O 100%; stretches Ta–O"}, {"frequency_cm-1": 3676, "symmetry": "B2", "area_percent_of_strongest": null, "kinetic_energy_and_motion": "H 94%; stretches O–H"}, {"frequency_cm-1": 3676, "symmetry": "A1", "area_percent_of_strongest": null, "kinetic_energy_and_motion": "H 94%; stretches O–H"}], "optical_modes_by_where_symmetry_allows_them": {"Raman": "12A2", "Raman and infrared": "18A1 + 16B1 + 23B2"}, "mean_electronic_permittivity": 4.04}, "ground_state": {"method": "r²SCAN", "program": "dft", "energy_above_hull_meV_per_atom": 19, "magnetic_order": "none"}, "notes_on_the_results": {"notes": ["By the unsettled areas, the line of largest area above 50 cm⁻¹, at 695 cm⁻¹ and of symmetry A1, has an efficiency of 138 × 10⁻⁹ per cm and steradian, and 19% of the area of all the transverse lines above 50 cm⁻¹. Together, they have 743 × 10⁻⁹ per cm and steradian.", "No strongest line or area counts as a value, since the structure is unstable as calculated.", "In the vibration at 695 cm⁻¹, with the largest move of an atom taken as 0.1 Å, the first-order changes of length include 0.00 to +0.10 Å for Ta–O (1.80 to 2.02 Å long, and changing most at 1.95), −0.03 to 0.00 Å for Li–O (1.99 to 2.32 Å long, and changing most at 2.32) and −0.02 to 0.00 Å for Sr–O (2.56 to 2.98 Å long, and changing most at 2.56).", "For the three strongest lines by the unsettled areas, the sites with at least 15% of the kinetic energy are: O7 (71%) and O6 (20%) in the A1 line at 695 cm⁻¹; O5 (60%) and O6 (26%) in the B2 line at 268 cm⁻¹; H (94%) in the A1 line at 3676 cm⁻¹. An element's sites are numbered in the structure's order.", "With a least direct gap of only 2.93 eV in r²SCAN, the Raman strengths are rough, and in our test a gap of 1.2 eV gave ZnO the wrong strongest line. They grow fast as a gap narrows, so any error in the gap shows in them, and a laser of 2.33 eV that is near the real gap, or above it, gives other strengths, by resonance.", "An imaginary frequency means that in r²SCAN the crystal would distort along that vibration. Moving the atoms along the vibration at 50i cm⁻¹ would lower the space group to Cc.", "Polar modes are given at their transverse frequencies, with only the Raman area that is scattered within about 15 cm⁻¹ of those. Their longitudinal and oblique waves scatter at other frequencies, up to 3684 cm⁻¹, and are left out of the lines, the total and the shares."]}, "run_times": {"this_property": ["r²SCAN DFPT Γ-point phonons, permittivity and Born charges with their ground state (24 atoms, 75 k-points, further k-points of its own for the field's response): 1.7 min on 16 vCPUs (AMD EPYC).", "r²SCAN DFPT Raman tensors and χ⁽²⁾ with their ground state (24 atoms, 4×4×4 k-mesh, 5×5×5 k-mesh for the density and further k-points of its own for the field's response): 4.0 min on 16 vCPUs (AMD EPYC).", "Together these used 91 vCPU-minutes."]}}